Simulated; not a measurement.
{"formula": "MgRhF6", "space_group": "R-3", "property": "surface energy and band edges", "of": {"face": "(1 0 -1 1)", "termination": "half a plane of Mg, with F at 0.50 Å beneath it as cut"}, "method": {"name": "r²SCAN on a slab", "program": "dft", "known_error": "Magnets with a gap are untested, and on ten faces of other crystals ionisation energies were on average 0.8 eV too low in r²SCAN and 0.4 eV off in HSE06, and up to 1.7 and 1.1 too low."}, "notes": ["Those differ slightly, which adds to the error of any difference between the runs, and can by itself fail a check.", "The slab was started in the crystal's magnetic order, and no other was tried at the face.", "The moments are sizes, for each element's outermost atoms, however deep those lie. Each is within a sphere whose radius is about 0.4 of its atom's shortest bond, so a change in that bond at the face changes the value by that alone.", "The cut leaves half of one plane on each side, and a face that ends in a whole plane can have very different values.", "The cut breaks 12.7 Mg–F (1.99 Å) bonds per nm², for the two new faces together.", "The slab's atoms weren't shaken in DFT, so any distortion that orders the orbitals at the face may have been missed. In our tests with a U on six faces whose ions have a choice of orbitals, shaking lowered two surface energies, by 12 and 23%.", "The slab is bare and stoichiometric. A learned potential (PET-OMat) chose its cut and starting positions, from which r²SCAN relaxed it, with its middle held. A reconstruction may have been missed.", "The remaining notes are on the crystal's structure and ground state.", "r²SCAN can choose the wrong magnetic order, or give one to a crystal that really has none."], "caution": "Some of these results are doubtful; see the notes after them.", "values": {"surface_energy_J_per_m2": 0.64, "ionisation_energy_eV": 8.09, "electron_affinity_eV": 7.76, "gap_at_face_eV": 0.33, "tensile_surface_stress_averaged_over_directions_N_per_m": -1.0, "outer_atoms_move_out_from_slab_middle_A": {"Mg": -1.35}, "moment_within_spheres_of_topmost_atoms_μB": {"Rh": 0.53}, "their_moment_within_spheres_in_the_crystal_μB": {"Rh": 0.58}}, "structure": {"cell": {"a": 4.995, "c": 13.551}, "sites": [["Mg", "3a", 0, 0, 0], ["Rh", "3b", 0, 0, 0.5], ["F", "18f", 0.0089, 0.3706, 0.2491]], "relaxed_in": "r²SCAN", "starting_structure": "a calculated one from the Materials Project", "slab": {"atoms": 80, "thickness_A": 20.6, "surface_cell": {"a": 5.36, "b": 8.87, "gamma": 94.5}}}, "ground_state": {"method": "r²SCAN", "program": "dft", "energy_above_hull_meV_per_atom": 0, "magnetic_order": "ferromagnetic", "kind_of_order_is_decided_in_this_method": false}, "notes_on_the_results": {"notes": ["Relaxing forms new Mg–F bonds of 1.96 Å in place of severed ones.", "It moves Mg atoms by up to 1.5 Å, so the values are of a face that has rearranged, and may no longer end as it was cut.", "A calculation of the band edges in HSE06 failed.", "Another cut of this face, which the learned potential puts about as low or lower, wasn't calculated to the end or failed a check.", "The remaining notes are on the crystal's structure and ground state.", "The magnetic order is undecided, since the lowest states are too close to rank with confidence.", "The gap depends on the order: in r²SCAN and on the same k-points, another state, with opposed spins and no net moment, has a gap that is 0.11 eV wider.", "Without a U, the gap in r²SCAN of a compound with moments on an open d shell can be several times too narrow.", "The ground state leaves out spin–orbit coupling, which is strong on Rh, and can change or remove the moments, and with them the order and any gap."]}, "run_times": {"this_property": ["The learned potential PET-OMat, first guess at the structure, which DFT may not use (8 atoms): 13 s on 4 vCPUs (AMD EPYC).", "The learned potential PET-OMat, screening and relaxations of candidate slabs, 3 runs (at most 96 atoms): from 92 s (1 face) to 6.8 min (14 faces) on 16 vCPUs, summing to 10 min.", "r²SCAN relaxation in a fixed cell, 14 runs (spin-polarised, cell with vacuum): from 25 s (24 atoms, 25 k-points, 6 steps) to 4.7 min (80 atoms, 35 k-points, 6 steps) on 16 vCPUs, summing to 28 min.", "r²SCAN single point, 20 runs (spin-polarised): from 24 s (24 atoms, 20 k-points, cell with vacuum) to 9.7 min (40 atoms, 121 k-points, cell with vacuum) on 16 vCPUs, summing to 55 min.", "r²SCAN single point, 2 runs (8 atoms, spin-polarised): 19 s (324 k-points) and 27 s (288 k-points) on 4 vCPUs (AMD EPYC).", "r²SCAN single point with band energies, 4 runs (spin-polarised, cell with vacuum): from 2.5 min (40 atoms, 121 k-points, bands at 14 k-points) to 9.5 min (80 atoms, 77 k-points, bands at 29 k-points) on 16 vCPUs (AMD EPYC), summing to 23 min.", "r²SCAN single point with band energies, 2 runs (8 atoms, bands at 1 k-point, spin-polarised): 6 s (81 k-points) and 12 s (6×6×6 k-mesh) on 4 vCPUs (AMD EPYC).", "HSE06 single point with band energies (8 atoms, 81 k-points, bands at 4 k-points, spin-polarised): 19 s on 16 vCPUs (AMD EPYC).", "HSE06 single point, 2 runs (24 atoms, spin-polarised, cell with vacuum): 25 min (20 k-points) and 84 min (25 k-points) on 16 vCPUs (AMD EPYC).", "r²SCAN single point, 2 runs (24 atoms, spin-polarised, cell with vacuum): 68 s (25 k-points) and 7.7 min (121 k-points) on 16 vCPUs (AMD EPYC).", "HSE06 single point, unfinished, 2 runs (48 atoms, spin-polarised, cell with vacuum): 5.0 h (12 k-points) and 5.6 h (15 k-points) on 16 vCPUs (AMD EPYC).", "Together these used 233 vCPU-hours.", "These runs were for 5 cuts of its faces together."]}}